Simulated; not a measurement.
{"formula": "TeSe2O6", "space_group": "R3", "property": "second-order optical susceptibility", "method": {"name": "r²SCAN perturbation theory to third order, for the electrons at low frequency with the ions held, on the structure from r²SCAN+rVV10", "program": "The DFT code, with our own scripts for the figures over directions", "known_error": "In our tests on 17 crystals with gaps over 1.5 eV in r²SCAN, a main entry was typically 15% from the one measured with infrared light and at worst 3 times it, in NaNO₂, and small entries were far rougher."}, "notes": ["The response has local fields but no excitons, and keeps r²SCAN's own gap, which is about 1.7 eV on its k-mesh, though a mesh can miss the band edges.", "d is half of χ⁽²⁾, in Voigt's notation with x along a and z along c. Symmetry, and Kleinman's at low frequency, gives the entries that aren't listed, and all change sign in the inverted crystal.", "A powder's d is Kurtz and Perry's root mean square over orientations, which ignores phase matching. The largest d is a size, without its sign.", "The values leave out spin–orbit coupling.", "The remaining notes are on the crystal's structure and ground state.", "The gap in r²SCAN+rVV10 is typically 20 to 30% too narrow, by our tests.", "With spin–orbit coupling a gap in r²SCAN+rVV10 is usually too narrow, so it needn't be nearer the real one than the gap without."], "caution": "Some of these results are doubtful; see the notes after them.", "values": {"powder_d_pm_per_V": 3.67, "largest_d_with_pump_and_harmonic_polarised_alike_pm_per_V": 5.15, "light_polarised_for_that_d": "at θ = 86° from z and φ = −44° from x", "d_pm_per_V": {"d22": -3.8, "d11": 3.42, "d33": -2.02, "d31": -0.36}, "refractive_indices_for_light_polarised": {"across c": 2.332, "along c": 1.971}, "miller_ratio_pm_per_V": 0.061}, "structure": {"cell": {"a": 5.047, "c": 18.81}, "sites": [["Te", "3a", 0, 0, 0], ["Se", "3a", 0, 0, 0.2242], ["Se", "3a", 0, 0, 0.4431], ["O", "9b", 0.0334, 0.6808, 0.9293], ["O", "9b", 0.0342, 0.3524, 0.0712]], "relaxed_in": "r²SCAN+rVV10", "starting_structure": "a calculated one from the Alexandria database"}, "ground_state": {"method": "r²SCAN+rVV10", "program": "dft", "energy_above_hull_meV_per_atom": 113, "magnetic_order": "none"}, "notes_on_the_results": {"notes": ["Miller's ratio is the powder's d over the cube of the mean linear susceptibility. The run bounds its own numerical error at 0.01 pm/V in an entry of d.", "A vibration at Γ is imaginary, at 154i cm⁻¹, so in r²SCAN+rVV10 the crystal would distort, unless zero-point motion or heat holds it. The values are for the structure as it stands.", "The remaining notes are on the crystal's structure and ground state.", "Another structure of this formula, one from OQMD in space group P2_1/c, whose strongest bonds, judged by their lengths, form a three-dimensional network, lies 34 meV per atom below the crystal."]}, "run_times": {"this_property": ["r²SCAN DFPT Raman tensors and χ⁽²⁾ with their ground state (9 atoms, 5×5×5 k-mesh, 7×7×7 k-mesh for the density and further k-points of its own for the field's response): 4.3 min on 16 vCPUs (Intel Xeon)."]}}